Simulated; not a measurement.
{"formula": "Sc2TiO5", "space_group": "Cmcm", "property": "Seebeck coefficient against doping and temperature", "of": {"carriers": "holes"}, "method": {"name": "Boltzmann equation at a constant relaxation time, on HSE06's bands with spin–orbit coupling, as our own script fitted them to its levels and r²SCAN's", "program": "The DFT code and BoltzTraP2 26.3.1", "known_error": "In our only tests with gaps over 1 eV in r²SCAN, on three oxides and TiCoSb, whose gaps reach 2.2 eV, it fell short of all 14 measured coefficients, typically by a third. Our checks add no k-points between the lines that a note describes, so a value can occasionally be off by several times what they show, above all where many bands cross near an edge, as in a supercell."}, "notes": ["Each mass is that of one parabolic band with as many holes and the same conductivity or Seebeck coefficient.", "The values without an axis are for grains of all orientations side by side.", "While one sign of carrier conducts, the coefficient depends on how the relaxation time changes with energy, and not on its length. The second set of values has scattering in proportion to the density of states, which in doped crystals missed measurements by more, nearly always falling short, and sometimes had the wrong sign.", "Doping only moves the Fermi level in the static crystal's bands, which is crude at 10²¹ per cm³. Phonon drag and polarons are left out, and whether the crystal can be so doped or so heated isn't calculated.", "The remaining notes are on the crystal's structure and ground state.", "In a wide-gap oxide of Ti, V, Nb, Ta, Mo or W, the gap in r²SCAN is typically 0 to 15% below the measured edge of absorption, by our tests."], "caution": "Some of these results are doubtful; see the notes after them.", "values": {"net_doping_per_cm3": [1e+18, 1e+19, 1e+20, 1e+21], "seebeck_coefficient_microvolt_per_K": {"300 K": [620, 422, 232, 84], "600 K": [715, 517, 321, 141], "900 K": [766, 568, 371, 182]}, "seebeck_coefficient_with_scattering_by_density_of_states_microvolt_per_K": {"300 K": [560, 363, 174, 48], "600 K": [653, 455, 260, 89], "900 K": [706, 508, 311, 124]}, "seebeck_coefficient_by_axis_microvolt_per_K": {"a": {"300 K": [600, 402, 210, 63], "600 K": [688, 490, 294, 118], "900 K": [755, 557, 360, 183]}, "b": {"300 K": [617, 419, 228, 76], "600 K": [704, 505, 309, 124], "900 K": [750, 552, 355, 164]}, "c": {"300 K": [627, 430, 240, 91], "600 K": [726, 528, 332, 150], "900 K": [774, 576, 378, 187]}}, "conductivity_over_relaxation_time_1e18_per_ohm_m_s": {"300 K": [0.018, 0.18, 1.8, 16], "600 K": [0.016, 0.16, 1.6, 14], "900 K": [0.013, 0.13, 1.3, 12]}, "conductivity_over_relaxation_time_by_axis_1e18_per_ohm_m_s": {"a": {"300 K": [0.0095, 0.095, 0.9, 5.9], "600 K": [0.0067, 0.067, 0.65, 4.9], "900 K": [0.0051, 0.05, 0.49, 4.2]}, "b": {"300 K": [0.013, 0.13, 1.3, 11], "600 K": [0.011, 0.11, 1.1, 9.1], "900 K": [0.0086, 0.086, 0.84, 7.3]}, "c": {"300 K": [0.032, 0.32, 3.2, 30], "600 K": [0.03, 0.3, 2.9, 28], "900 K": [0.026, 0.26, 2.6, 24]}}, "fermi_level_below_the_valence_band_top_eV": {"300 K": [-0.12, -0.06, 0.01, 0.12], "600 K": [-0.3, -0.18, -0.06, 0.09], "900 K": [-0.51, -0.33, -0.15, 0.05]}, "conductivity_mass_in_electron_masses": {"300 K": [1.5, 1.5, 1.6, 1.8], "600 K": [1.8, 1.8, 1.8, 2.0], "900 K": [2.1, 2.1, 2.2, 2.4]}, "seebeck_mass_in_electron_masses": {"300 K": [2.7, 2.7, 2.7, 2.9], "600 K": [2.8, 2.8, 2.8, 2.8], "900 K": [2.8, 2.8, 2.8, 2.7]}, "highest_power_factor_over_relaxation_time_1e10_W_per_m_K2_s": {"300 K": 12, "600 K": 28, "900 K": 39}, "doping_at_that_power_factor_per_cm3": {"300 K": 4e+20, "600 K": 8e+20, "900 K": 1e+21}, "seebeck_coefficient_at_that_power_factor_microvolt_per_K": {"300 K": 128, "600 K": 160, "900 K": 182}, "gap_of_these_bands_eV": 4.92}, "structure": {"cell": {"a": 3.872, "b": 10.256, "c": 10.063}, "sites": [["Sc", "8f", 0, 0.142, 0.0649], ["Ti", "4c", 0, 0.8222, 0.25], ["O", "4c", 0, 0.2634, 0.25], ["O", "8f", 0, 0.0488, 0.6205], ["O", "8f", 0, 0.2993, 0.5838]], "relaxed_in": "r²SCAN", "starting_structure": "a calculated one from the Open Quantum Materials Database"}, "ground_state": {"method": "r²SCAN", "program": "dft", "energy_above_hull_meV_per_atom": 7, "magnetic_order": "none"}, "notes_on_the_results": {"notes": ["The bands are r²SCAN's, corrected by a fit to HSE06's own levels at 41 k-points. Near the edges the fit misses a point that is left out of it by about 4 meV, on average.", "The bands have a gap of 4.92 eV, against a gap of 3.63 eV in r²SCAN with spin–orbit coupling.", "Within 0.3 eV of their top, the valence bands have maxima at a point near k = (0.29, 0.01, 0) (2 valleys). Here k is in the reciprocal axes of the conventional cell. Valleys with a barrier of under 15 meV between them count as one. Where two bands cross, the interpolation can make the crossing look like a valley.", "The sums count the calculated bands' states within 1.2 eV of the band edges, with BoltzTraP2's limit on the Fermi function's argument (fd._FD_XMAX) set to 60. For the second set, our script finds the mean squared velocity at each energy in bins of 0.005 meV, on up to eight randomly shifted k-meshes.", "BoltzTraP2 interpolated the bands from 846 k-points that symmetry leaves distinct, and misses further points near the edges by about 2 meV. The crystal's lattice planes lie up to 10.1 Å apart, so each k-point near a band edge was put on a line of 16 across the zone, at right angles to those planes. As a check, the sums were repeated with lines of half as many, and with a Fourier series that is smoother from one line to the next, each time with other random shifts. That changes the given tables of Seebeck coefficients and conductivities by 4% or less, with a coefficient's size taken as at least 86 μV/K and at most 500.", "The highest power factor is sought among the dopings of 10¹⁷ to 10²¹ per cm³ that give the coefficient the carriers' own sign, and leave the Fermi level within 0.5 eV of the gap. At 900 K it is still rising at one of those limits.", "The remaining notes are on the crystal's structure and ground state.", "The crystal lies 7 meV per atom above another structure of this formula, one from the Materials Project in space group Cmc2_1."]}, "run_times": {"this_property": ["r²SCAN+SOC single point with band energies, 5 runs (16 atoms, 48 k-points): from 11 s (bands at 11 k-points) to 26 s (bands at 79 k-points) on 16 vCPUs (AMD EPYC), summing to 93 s.", "Gaussian-process model of a hybrid's correction to the bands, 3 runs: 2 to 3 s each on 4 vCPUs (AMD EPYC), summing to 8 s.", "HSE06+SOC single point with band energies, 2 runs (16 atoms, 24 k-points, light settings): 79 s (bands at 12 k-points) and 95 s (bands at 18 k-points) on 16 vCPUs (AMD EPYC).", "r²SCAN+SOC single point with band energies, 7 runs (16 atoms, 48 k-points, bands at 94 k-points): 56 to 87 s each on 16 vCPUs (Intel Xeon), summing to 7.7 min.", "BoltzTraP2, band interpolation and Boltzmann transport, 3 runs (16 atoms, 17 bands): from 35 s (470 irreducible k-points) to 49 s (846 irreducible k-points) on 4 vCPUs, summing to 2.1 min.", "BoltzTraP2, band interpolation and search for valleys (16 atoms, 17 bands, 194 irreducible k-points): 3 s on 4 vCPUs (Intel Xeon).", "Together these used 3.4 vCPU-hours."]}}